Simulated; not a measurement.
{"formula": "K2AlF5", "space_group": "P4/mmm", "property": "effective masses", "method": {"name": "r²SCAN without spin–orbit coupling or phonons, as the bare bands' conductivity masses, averaged over each edge's carriers at 300 K", "program": "The DFT code and BoltzTraP2 26.3.1", "known_error": "We have no test on bands as narrow as its holes', whose masses depend strongly on the functional, and whose real carriers often hop as small polarons, while in our tests the electrons' masses of 12 semiconductors were 8% off HSE06's."}, "notes": ["A carrier's mass is the harmonic mean over directions.", "The distance to the next band is the least at one k-point, among the states within 0.1 eV of the edge.", "Values are capped at 50 mₑ. A heavier mass is only rough, and the interpolation's noise can make it far too light.", "The remaining notes are on the crystal's structure and ground state.", "A real form can lie above another if it is made at high pressure or temperature. DFT can also misrank two forms, as r²SCAN puts rutile above anatase, and hcp Co above bcc.", "The gap of a halide in r²SCAN is typically 25 to 35% too narrow, by our tests."], "caution": "The crystal's structure or ground state is in some doubt; see the notes after the results.", "structure": {"cell": {"a": 5.901, "c": 3.69}, "sites": [["K", "2e", 0, 0.5, 0.5], ["Al", "1a", 0, 0, 0], ["F", "1b", 0, 0, 0.5], ["F", "4j", 0.2142, 0.2142, 0]], "relaxed_in": "r²SCAN", "starting_structure": "a measured one from the Crystallography Open Database"}, "values": {"electron_mass_mₑ": 0.65, "electron_masses_by_direction_mₑ": {"in the ab plane": 0.64, "along c": 0.69}, "electron_density_of_states_mass_mₑ": 0.65, "effective_density_of_conduction_states_at_300_K_per_cm3": 1.3e+19, "conduction_bottom_at": "Γ", "distance_to_the_next_conduction_band_eV": 2.76, "hole_mass_mₑ": 8.2, "hole_masses_by_direction_mₑ": {"in the ab plane": 5.5, "along c": "over 50"}, "hole_density_of_states_mass_mₑ": 9.6, "effective_density_of_valence_states_at_300_K_per_cm3": 7.5e+20, "valence_top_at": "Z", "distance_to_the_next_valence_band_eV": 0.36}, "ground_state": {"method": "r²SCAN", "program": "dft", "energy_above_hull_meV_per_atom": 10, "magnetic_order": "none"}, "notes_on_the_results": {"notes": ["Holes, whose edge lies at Z: 5.54 mₑ in the ab plane and 150 along c, with a harmonic mean of 8.16. Their density-of-states mass, with all bands and valleys, is 9.61 mₑ. At the edge's own wavevector, the next band lies 0.43 eV lower. Among the states within 0.1 eV of the edge, that vertical distance falls to about 0.36 eV.", "The remaining notes are on the crystal's structure and ground state.", "The crystal lies 10 meV per atom above another structure of this formula, one built by analogy with a form of K₂FeF₅, in space group Pnma."]}, "run_times": {"this_property": ["r²SCAN single point with band energies, 3 runs (8 atoms, 72 k-points): from 7 s (bands at 54 k-points) to 8 s (bands at 148 k-points) on 4 vCPUs (AMD EPYC), summing to 22 s.", "r²SCAN single point with band energies, 2 runs (8 atoms, 72 k-points, bands at 320 k-points): 5 to 6 s each on 16 vCPUs (AMD EPYC).", "BoltzTraP2, band interpolation and Boltzmann transport (8 atoms, 4 bands, 216 irreducible k-points): 6 s on 4 vCPUs (AMD EPYC).", "Together these used 4.8 vCPU-minutes."]}}